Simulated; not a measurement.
{"formula": "Bi2Se3", "space_group": "R-3m", "property": "the elastic constants, and the bulk, shear and Young's moduli", "method": {"name": "small strains, starting from the crystal as relaxed in r²SCAN+rVV10", "program": "our DFT code", "run_in": "r²SCAN+rVV10", "as_run": ["Our DFT code strained the relaxed crystal, in r²SCAN+rVV10."], "by_quantity": ["bulk modulus: r²SCAN+rVV10, Hill's mean"], "in_general": "The cell is strained slightly along each independent direction, its atoms are relaxed, and the elastic constants are read from the stresses, in the ground state's own method and magnetic order. The moduli are Hill's means for a dense polycrystal at 0 K. They say how a perfect crystal gives at first, and nothing of when it yields or breaks. Our DFT code, VASP or ABINIT gives the forces and stresses, and our own scripts fit the constants to them. Outside our DFT code they also relax the atoms, and they correct VASP's stress for its cutoff."}, "notes": ["Our DFT code strained the relaxed crystal, in r²SCAN+rVV10."], "values": {"bulk_modulus_in_GPa": 33, "shear_modulus_in_GPa": 20, "Young's_modulus_in_GPa": 51}, "structure": {"cell": {"a": 4.144, "c": 29.347}, "sites": [["Bi", "6c", 0, 0, 0.3992], ["Se", "3a", 0, 0, 0], ["Se", "6c", 0, 0, 0.2145]], "relaxed_in": "r²SCAN+rVV10", "starting_structure": "a measured one from the Crystallography Open Database"}, "notes_on_the_results": {"notes": ["Elastic constants in GPa (atoms relaxed under strains of about 1%, x along a and y in the plane of a and b): C₁₁ = 85.3, C₁₂ = 24.4, C₁₃ = 19.1, C₃₃ = 35.1, C₄₄ = 18.1, C₁₄ = −9.4.", "A polycrystal, by Hill's mean: bulk modulus 33.5 GPa, shear modulus 20.4 GPa, Young's modulus 50.8 GPa, Poisson's ratio 0.25."]}, "run_times": {"this_calculation": ["Our DFT code, r²SCAN+rVV10 relaxation in a fixed cell for the elastic constants, 5 runs (5 atoms, 432 k-points): from 12 s (3 steps) to 89 s (4 steps) on 16 vCPUs (Intel Xeon), summing to 5.2 min.", "Our DFT code, r²SCAN+rVV10 single point for the elastic constants (5 atoms, 432 k-points): 10 s on 4 vCPUs (Intel Xeon).", "Together these used 84 vCPU-minutes."]}}